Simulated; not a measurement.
{"formula": "ScIn5", "space_group": "Cmmm", "property": "Bader charges", "method": {"name": "r²SCAN, with Bader's analysis of the density", "program": "our DFT code", "known_error": "In our tests on over 100 crystals, our DFT code's and VASP's mean charges of an element differed by 0.01 e in the median, and by about 0.3 e at most, in perchlorates, where our DFT code's match a calculation with all the electrons."}, "notes": ["Sites are numbered by element in the order of the structure's list, and are given only where an element's atoms differ by 0.05 e or more.", "A Bader charge is not an oxidation state: in a salt it's usually smaller, and in an alloy it also counts how the atoms share the space.", "Our own script averages the atoms' charges, and gives any maximum of the density on a bond between two like atoms of a non-metal or metalloid to those atoms.", "Electrons between the atoms, as in an electride, count as an atom's unless the density has a maximum there."], "structure": {"cell": {"a": 4.445, "b": 14.652, "c": 4.412}, "sites": [["Sc", "2a", 0, 0, 0], ["In", "2c", 0.5, 0, 0.5], ["In", "4i", 0, 0.345, 0], ["In", "4j", 0, 0.1667, 0.5]], "relaxed_in": "r²SCAN", "starting_structure": "a calculated one from the Alexandria database"}, "values": {"mean_charges_e": {"Sc": 1.38, "In": -0.28}, "charges_of_unlike_sites_e": {"In1": -0.58, "In2": -0.21, "In3": -0.19}, "mean_basin_volumes_Å3": {"Sc": 13.6, "In": 26.0}}, "ground_state": {"method": "r²SCAN", "program": "our DFT code", "energy_above_hull_meV_per_atom": 82, "magnetic_order": "none"}, "run_times": {"this_property": ["Our DFT code, r²SCAN single point with Bader charges (6 atoms, 672 k-points): 35 s on 4 vCPUs (Intel Xeon)."]}}